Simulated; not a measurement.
{"formula": "Sr3AcMn2O8", "space_group": "Amm2", "property": "relaxed structure and formation energy", "method": {"name": "r²SCAN+U (U = 1.7 eV on Mn)", "program": "dft", "known_error": "On oxides and halides with a U in our tests, it missed measured formation enthalpies by 0.03 eV per atom and volumes by 1% on average."}, "notes": ["A learned potential took the relaxation's first steps, and DFT finished it. No distortion of lower symmetry was looked for, except any that an order of spins or orbitals brings, so the crystal may be unstable against one.", "The values with spin–orbit coupling rest on a further run, with no atom moved and the spins started along c. All the others leave it out.", "The hull is built from a list of measured and predicted phases of these elements, in the same method. Most of those were relaxed by a learned potential and then loosely by DFT, which in a few left the potential's cell as it was.", "The energies of the metals with a U, and of O₂, F₂ and Cl₂, each have a shift that is fitted to measured formation enthalpies.", "The states at the Fermi level are averaged over about 0.1 eV.", "A label such as Sr1 counts that element's sites, in the structure's order.", "The formation energy is relative to fcc Sr (ferromagnetic in r²SCAN, unlike the real metal; the moments lower that metal by about 8 meV per Sr atom), Mn's fitted energy, fcc Ac and O₂'s fitted energy.", "Our list of phases has no other structure of this formula, so none was compared.", "Actinium has no stable isotope, so this crystal is radioactive.", "r²SCAN+U can choose the wrong magnetic order, or give one to a crystal that really has none."], "caution": "Some of these results are doubtful; see the notes after them.", "structure": {"cell": {"a": 5.505, "b": 5.51, "c": 12.492}, "sites": [["Sr", "2a", 0, 0, 0], ["Sr", "2a", 0, 0, 0.281], ["Sr", "2b", 0.5, 0, 0.497], ["Mn", "2a", 0, 0, 0.6355], ["Mn", "2b", 0.5, 0, 0.1371], ["Ac", "2b", 0.5, 0, 0.7817], ["O", "2a", 0, 0, 0.4813], ["O", "2a", 0, 0, 0.7977], ["O", "2b", 0.5, 0, 0.2971], ["O", "2b", 0.5, 0, 0.9798], ["O", "8f", 0.2524, 0.2488, 0.6398]], "relaxed_in": "r²SCAN+U (U = 1.7 eV on Mn)", "before_relaxation": {"source": "a guess, made by putting other elements into another crystal's structure, and relaxing or resizing it with learned potentials", "space_group": "Amm2", "cell": {"a": 5.502, "b": 5.503, "c": 12.43}, "sites": [["Sr", "2a", 0, 0, 0], ["Sr", "2a", 0, 0, 0.2813], ["Sr", "2b", 0.5, 0, 0.4968], ["Mn", "2a", 0, 0, 0.6355], ["Mn", "2b", 0.5, 0, 0.1374], ["Ac", "2b", 0.5, 0, 0.7817], ["O", "2a", 0, 0, 0.4816], ["O", "2a", 0, 0, 0.798], ["O", "2b", 0.5, 0, 0.2971], ["O", "2b", 0.5, 0, 0.9803], ["O", "8f", 0.2522, 0.2488, 0.64]]}}, "values": {"formation_energy_eV_per_atom": -2.906, "energy_above_hull_meV_per_atom": 0, "band_gap_eV": 0.0, "states_at_fermi_level_per_eV_per_atom": 0.05, "unenhanced_sommerfeld_coefficient_mJ_per_K2_per_mol_of_atoms": 0.11, "density_g_per_cm3": 6.38, "volume_Å3_per_atom": 13.53, "magnetic_order": "ferromagnetic", "kind_of_order_is_decided_in_this_method": false, "net_moment_μB_per_formula_unit": 7.0, "formation_energy_with_spin_orbit_eV_per_atom": -2.905, "band_gap_with_spin_orbit_eV": 0.0, "states_at_fermi_level_with_spin_orbit_per_eV_per_atom": 0.05, "dimensions_of_bonding": 3, "is_polar": true, "nearest_neighbours_Å": {"Mn–O": 1.93, "Ac–O": 2.48, "Sr–O": 2.5}, "neighbours": {"Sr1, Sr2 and Sr3": "9 O at 2.50 to 2.77 Å", "Mn1 and Mn2": "6 O at 1.93 to 2.03 Å [MnO₆ octahedron]", "Ac": "9 O (1 at 2.48, 4 at 2.62 and 4 at 2.76 Å)", "O1": "1 Mn at 1.93 Å and 5 Sr (1 at 2.50, 2 at 2.76 and 2 at 2.77 Å)", "O2 and O3": "1 Mn at 2.00 to 2.03 Å, 3 Sr at 2.50 to 2.76 Å and 2 Ac at 2.76 Å", "O4": "1 Mn at 1.97 Å, 1 Ac at 2.48 Å and 4 Sr at 2.76 Å", "O5": "2 Mn at 1.94 and 1.95 Å (177° apart), 1 Ac at 2.62 Å and 3 Sr (2 at 2.63 and 1 at 2.64 Å)"}, "shortest_distances_of_other_pairs_Å": {"Sr–Mn": 3.23, "Mn–Ac": 3.29, "Sr–Sr": 3.51, "Sr–Ac": 3.56, "Mn–Mn": 3.89}, "lowest_mixture_of_other_formulas": [{"formula": "SrAc3Mn4O12", "space_group": "Pmm2", "share_of_atoms": 0.476, "formation_energy_eV_per_atom": -2.929, "structure_is_by_analogy": true}, {"formula": "Sr2MnO4", "space_group": "I4/mmm", "share_of_atoms": 0.333, "formation_energy_eV_per_atom": -2.74, "structure_is_from": "the Materials Project"}, {"formula": "SrO", "space_group": "Fm-3m", "share_of_atoms": 0.191, "formation_energy_eV_per_atom": -3.05, "structure_is_from": "the Materials Project"}], "energy_above_that_mixture_meV_per_atom": -17}, "notes_on_the_results": {"notes": ["Through its 9 O, Sr1 shares faces with 5 Sr and 4 Mn, edges with 2 Sr and 2 Ac, and corners with 4 Sr, 1 Mn and 4 Ac. Through its 9 O, Sr2 shares faces with 1 Sr, 4 Mn and 4 Ac, edges with 4 Sr, and corners with 8 Sr and 1 Mn. Through its 9 O, Sr3 shares faces with 4 Sr, 4 Mn and 1 Ac, edges with 2 Sr and 2 Ac, and corners with 8 Sr and 1 Mn. Through its 6 O, Mn1 shares faces with 6 Sr and 2 Ac, and corners with 2 Sr and 4 Mn (Mn–O–Mn 177°). Through its 6 O, Mn2 shares faces with 6 Sr and 2 Ac, and corners with 1 Sr, 4 Mn (Mn–O–Mn 177°) and 1 Ac. Through its 9 O, Ac shares faces with 5 Sr and 4 Mn, edges with 4 Sr, and corners with 4 Sr, 1 Mn and 4 Ac.", "The relaxed crystal is itself among the listed phases, one built by analogy with a form of Sr₃NdMn₂O₈.", "The magnetic order is undecided, since the lowest states are too close to rank with confidence.", "Occupations of the d shells' natural orbitals, out of 1 for each spin, with U = 1.7 eV on Mn: Mn1, majority 1.00 × 2, 0.99, 0.73, 0.55 and minority 0.26, 0.22, 0.11, 0.10 × 2; Mn2, majority 1.00 × 2, 0.99, 0.71, 0.56 and minority 0.26, 0.22, 0.10 × 3.", "The electrons with a U may settle in several states, and this is the lowest that a search found in this cell.", "The crystal comes out as a metal with its U, which suits insulators: a U favours moments, and an order of charges or orbitals that would open a gap can be missed."]}, "run_times": {"relaxation_and_ground_state": ["The learned potential PET-OMat, first guess at the structure, which DFT may not use (14 atoms): 7 s on 4 vCPUs (AMD EPYC).", "r²SCAN+U single point, 7 runs (14 atoms, spin-polarised): from 35 s (36 k-points, light settings) to 1.9 min (144 k-points, light settings) on 4 vCPUs (Intel Xeon), summing to 8.3 min.", "r²SCAN+U single point, 14 runs (spin-polarised): from 19 s (14 atoms, 192 k-points, light settings) to 3.1 min (56 atoms, 72 k-points, light settings) on 16 vCPUs, summing to 18 min.", "r²SCAN+U search for the lowest filling of the orbitals, 2 runs (14 atoms, 3×3×3 k-mesh, spin-polarised, light settings): 26 to 40 s each on 4 vCPUs (Intel Xeon).", "r²SCAN+U relaxation, 3 runs (spin-polarised): from 2.0 min (14 atoms, 200 k-points, 7 steps) to 8.2 min (28 atoms, 60 k-points, 10 steps) on 16 vCPUs (AMD EPYC), summing to 14 min.", "r²SCAN+U single point with band energies, 2 runs (14 atoms, 504 k-points, spin-polarised): 56 s (bands at 18 k-points) and 91 s (bands at 211 k-points) on 16 vCPUs (AMD EPYC).", "r²SCAN+U single point with density of states (14 atoms, 162 k-points, 1,296-point k-mesh for the density of states, spin-polarised): 2.4 min on 16 vCPUs (Intel Xeon).", "r²SCAN+U+SOC single point with density of states (14 atoms, 162 k-points, 1,296-point k-mesh for the density of states): 4.5 min on 16 vCPUs (AMD EPYC).", "Together these used 12 vCPU-hours."]}}